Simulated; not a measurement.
{"formula": "Sr2FeInO5", "space_group": "Cmc2_1", "property": "relaxed structure and formation energy", "method": {"name": "r²SCAN+U (U = 2.5 eV on Fe)", "program": "dft", "known_error": "On oxides and halides with a U in our tests, it missed measured formation enthalpies by 0.03 eV per atom and volumes by 1% on average. Its competing phases and elements may have used one too. Put on one zero, their energies agreed within 0.13 meV per atom in nine of ten, but about one magnetic run in fifty ended in another state."}, "notes": ["A learned potential took the relaxation's first steps, and DFT finished it. No distortion of lower symmetry was looked for, except any that an order of spins or orbitals brings, so the crystal may be unstable against one.", "The hull is built from a list of measured and predicted phases of these elements, in the same method. Most of those were relaxed by a learned potential and then loosely by DFT, which in a few left the potential's cell as it was.", "The energies of the metals with a U, and of O₂, F₂ and Cl₂, each have a shift that is fitted to measured formation enthalpies.", "A label such as Sr1 counts that element's sites, in the structure's order.", "Our list of phases has no other structure of this formula, so none was compared.", "Its gap is called direct or indirect in the zone of the magnetic cell, which is twice as large as the crystal's primitive cell and folds its bands.", "In our tests on oxides, the gap in r²SCAN with a U missed measured ones by 0.5 eV on average, and was about as often too wide as too narrow.", "r²SCAN+U can choose the wrong magnetic order, or give one to a crystal that really has none."], "caution": "Some of these results are doubtful; see the notes after them.", "values": {"formation_energy_eV_per_atom": -2.421, "energy_above_hull_meV_per_atom": 42, "band_gap_eV": 3.2, "gap_is_direct": false, "least_direct_gap_eV": 3.3, "density_g_per_cm3": 5.72, "volume_Å3_per_atom": 13.74, "magnetic_order": "antiferromagnetic", "kind_of_order_is_decided_in_this_method": true, "net_moment_μB_per_formula_unit": 0.0, "dimensions_of_bonding": 3, "is_polar": true, "nearest_neighbours_Å": {"Fe–O": 1.86, "In–O": 2.18, "Sr–O": 2.48}, "neighbours": {"Sr1": "8 O (7 at 2.48 to 2.67 and 1 at 3.04 Å) [1 more O at 3.54 Å]", "Sr2": "8 O (5 at 2.50 to 2.52 and 3 at 2.85 to 2.88 Å)", "Fe": "4 O (1 at 1.86, 2 at 1.91 and 1 at 1.92 Å) [FeO₄ tetrahedron, angles 98 to 122°]", "In": "6 O at 2.18 to 2.33 Å [InO₆ octahedron, angles 81 to 99°]", "O1": "2 Fe at 1.91 Å (122° apart), 1 In at 2.33 Å and 2 Sr at 2.85 and 3.04 Å", "O2 and O3": "2 In at 2.18 to 2.20 Å (99° apart) and 3 Sr at 2.48 to 2.67 Å", "O4": "1 Fe at 1.92 Å, 1 In at 2.25 Å (Fe–O–In 167°) and 4 Sr (2 at 2.66 and 2 at 2.88 Å)", "O5": "1 Fe at 1.86 Å and 4 Sr (2 at 2.51 and 2 at 2.53 Å)"}, "shortest_distances_of_other_pairs_Å": {"Sr–In": 3.17, "Sr–Fe": 3.25, "Sr–Sr": 3.33, "Fe–Fe": 3.33, "In–In": 3.33, "Fe–In": 3.42}, "lowest_mixture_of_other_formulas": [{"formula": "Sr3Fe2O6", "space_group": "I4/mmm", "share_of_atoms": 0.611, "formation_energy_eV_per_atom": -2.55, "structure_is_from": "the Materials Project"}, {"formula": "SrIn2O4", "space_group": "Pnma", "share_of_atoms": 0.389, "formation_energy_eV_per_atom": -2.327, "structure_is_from": "the Materials Project"}], "energy_above_that_mixture_meV_per_atom": 42}, "structure": {"cell": {"a": 3.328, "b": 14.189, "c": 10.471}, "sites": [["Sr", "4a", 0, 0.1179, 0], ["Sr", "4a", 0, 0.1328, 0.4223], ["Fe", "4a", 0, 0.4925, 0.2351], ["In", "4a", 0, 0.2168, 0.703], ["O", "4a", 0, 0.0544, 0.6729], ["O", "4a", 0, 0.286, 0.0661], ["O", "4a", 0, 0.2976, 0.3367], ["O", "4a", 0, 0.3752, 0.6983], ["O", "4a", 0, 0.4998, 0.9128]], "relaxed_in": "r²SCAN+U (U = 2.5 eV on Fe)", "before_relaxation": {"source": "a calculated one from the Alexandria database", "space_group": "Cmc2_1", "cell": {"a": 3.42, "b": 13.75, "c": 10.866}, "sites": [["Sr", "4a", 0, 0.1021, 0], ["Sr", "4a", 0, 0.1443, 0.3859], ["Fe", "4a", 0, 0.4777, 0.2318], ["In", "4a", 0, 0.2141, 0.6691], ["O", "4a", 0, 0.05, 0.6515], ["O", "4a", 0, 0.2796, 0.0334], ["O", "4a", 0, 0.3186, 0.2956], ["O", "4a", 0, 0.3764, 0.6867], ["O", "4a", 0, 0.4923, 0.9004]]}}, "notes_on_the_results": {"notes": ["The crystal's relaxation moved far from the starting structure.", "Through its 8 O, Sr1 shares faces with 3 Sr, edges with 3 Sr, 2 Fe and 3 In, and corners with 4 Sr, 2 Fe and 3 In. Through its 8 O, Sr2 shares faces with 3 Sr and 1 In, edges with 3 Sr, 2 Fe and 2 In, and corners with 4 Sr, 2 Fe and 2 In. Through its 4 O, Fe shares edges with 4 Sr, and corners with 4 Sr, 2 Fe (Fe–O–Fe 122°) and 3 In. Through its 6 O, In shares a face with 1 Sr, edges with 5 Sr and 2 In, and corners with 5 Sr and 3 Fe.", "The formation energy is relative to fcc Sr (ferromagnetic in r²SCAN, unlike the real metal; the moments lower that metal by about 8 meV per Sr atom), Fe's fitted energy, tetragonal In and O₂'s fitted energy.", "Occupations of the d shells' natural orbitals, out of 1 for each spin, with U = 2.5 eV on Fe: Fe, majority 1.00 × 2, 0.99 × 3 and minority 0.25, 0.21 × 2, 0.13, 0.12."]}, "run_times": {"relaxation_and_ground_state": ["The learned potential PET-OMat, first guess at the structure, which DFT may not use (18 atoms): 9 s on 4 vCPUs (Intel Xeon).", "r²SCAN+U single point, 6 runs (18 atoms): from 22 s (81 k-points, light settings) to 46 s (81 k-points, spin-polarised) on 4 vCPUs (AMD EPYC), summing to 3.4 min.", "r²SCAN+U single point, 13 runs (spin-polarised): from 13 s (18 atoms, 81 k-points, light settings) to 76 s (36 atoms, 90 k-points) on 16 vCPUs (AMD EPYC), summing to 7.2 min.", "r²SCAN+U relaxation, 2 runs (spin-polarised): 35 s (18 atoms, 81 k-points, 10 steps) and 50 s (36 atoms, 24 k-points, 6 steps) on 16 vCPUs (AMD EPYC).", "r²SCAN+U single point with band energies, 2 runs (36 atoms, 90 k-points, spin-polarised): 56 s (bands at 10 k-points) and 2.6 min (bands at 79 k-points) on 16 vCPUs (AMD EPYC).", "Together these used 3.5 vCPU-hours."]}}